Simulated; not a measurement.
{"formula": "Ni4CoFeS8", "space_group": "F-43m", "property": "band gap", "method": {"name": "HSE06, without phonons or spin–orbit coupling", "program": "dft", "known_error": "In our tests HSE06 left no gap in two magnets that are measured to have one of about 1 eV or more."}, "notes": ["The calculation keeps the crystal's symmetry, so it could miss a gap that needs orbitals or charges to order, or atoms to pair.", "The remaining notes are on the crystal's structure and ground state.", "Without a U, r²SCAN can turn an insulating sulfide or selenide with moments into a metal, as r²SCAN did GaV₄S₈ in our tests, though most such metals had no gap in HSE06 either.", "r²SCAN can give a metal moments that are too large, or that the real one lacks, and can choose the wrong order."], "values": {"band_gap_eV": 0.0}, "structure": {"cell": {"a": 9.57}, "sites": [["Ni", "16e", 0.6252, 0.6252, 0.6252], ["Co", "4a", 0, 0, 0], ["Fe", "4c", 0.25, 0.25, 0.25], ["S", "16e", 0.3838, 0.3838, 0.3838], ["S", "16e", 0.8669, 0.8669, 0.8669]], "relaxed_in": "r²SCAN", "starting_structure": "a calculated one from the Alexandria database"}, "ground_state": {"method": "r²SCAN", "program": "dft", "energy_above_hull_meV_per_atom": 25, "band_gap_eV": 0.0, "magnetic_order": "ferrimagnetic"}, "notes_on_the_results": {"notes": ["It isn't counted as a half-metal in HSE06: the majority spin has a gap of 1.79 eV, but the Fermi level lies at or beyond its lower edge."]}, "run_times": {"this_property": ["HSE06 single point with band energies, 2 runs (14 atoms, 4×4×4 k-mesh, bands at 2 k-points, spin-polarised): 66 to 80 s each on 16 vCPUs (AMD EPYC).", "PBEsol+U single point, 7 runs (14 atoms, 16 k-points, spin-polarised): 11 to 22 s each on 4 vCPUs (Intel Xeon), summing to 1.9 min.", "PBEsol+U search for the lowest filling of the orbitals (14 atoms, 16 k-points, spin-polarised, light settings): 21 s on 4 vCPUs (Intel Xeon).", "Together these used 48 vCPU-minutes."]}}